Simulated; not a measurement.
{"formula": "CaPuGe2O7", "space_group": "C2", "property": "relaxed structure and formation energy", "method": {"name": "r²SCAN+U (U = 1 eV on Pu)", "program": "dft", "known_error": "On 18 oxides and halides of Np and Pu in our tests, each left out of the fit of its elements' energies, it missed measured formation enthalpies by 0.04 eV per atom on average, but, partly against estimated enthalpies, it put some halides 0.05 to 0.27 too low."}, "notes": ["A learned potential took the relaxation's first steps, and DFT finished it. No distortion of lower symmetry was looked for, except any that an order of spins or orbitals brings, so the crystal may be unstable against one.", "The values with spin–orbit coupling rest on a further run, with no atom moved and the spins started along c. All the others leave it out.", "The hull is built from a list of measured and predicted phases of these elements, in the same method. Most of those were relaxed by a learned potential and then loosely by DFT, which in a few left the potential's cell as it was.", "The energies of the metals with a U, and of O₂, F₂ and Cl₂, each have a shift that is fitted to measured formation enthalpies.", "The density takes Pu's mass number as 244.", "A label such as O1 counts that element's sites, in the structure's order.", "The formation energy is relative to fcc Ca, Pu's fitted energy, diamond Ge and O₂'s fitted energy.", "Our list of phases has no other structure of this formula, so none was compared.", "The moments on plutonium are the spins alone, without the orbital moment, which opposes the spin and is usually as large or larger. The real moments on plutonium, and their order, may be quite different, or they may vanish.", "Plutonium has no stable isotope, so this crystal is radioactive.", "The formation energy isn't corrected for spin–orbit coupling.", "In our tests on NpO₂ and PuO₂, the gap in r²SCAN+U was 0.9 to 1.4 eV too narrow (against the measured gaps in McCleskey et al., J. Appl. Phys. 113, 013515, 2013).", "r²SCAN+U can choose the wrong magnetic order, or give one to a crystal that really has none."], "caution": "Some of these results are doubtful; see the notes after them.", "structure": {"cell": {"a": 7.101, "b": 9.27, "c": 4.955, "beta": 102.38}, "sites": [["Ca", "2a", 0, 0, 0], ["Pu", "2a", 0, 0.6131, 0], ["Ge", "4c", 0.2196, 0.2931, 0.4138], ["O", "2b", 0, 0.245, 0.5], ["O", "4c", 0.1102, 0.8021, 0.2748], ["O", "4c", 0.2093, 0.4518, 0.2221], ["O", "4c", 0.2439, 0.6431, 0.7854]], "relaxed_in": "r²SCAN+U (U = 1 eV on Pu)", "before_relaxation": {"source": "a calculated one from the Alexandria database", "space_group": "C2", "cell": {"a": 7.153, "b": 9.255, "c": 5.028, "beta": 102.13}, "sites": [["Ca", "2a", 0, 0, 0], ["Pu", "2a", 0, 0.6146, 0], ["Ge", "4c", 0.2177, 0.2905, 0.4145], ["O", "2b", 0, 0.2326, 0.5], ["O", "4c", 0.1129, 0.7997, 0.2735], ["O", "4c", 0.2044, 0.4523, 0.2264], ["O", "4c", 0.242, 0.6403, 0.7872]]}}, "values": {"formation_energy_eV_per_atom": -2.654, "energy_above_hull_meV_per_atom": 60, "band_gap_eV": 1.92, "gap_is_direct": false, "least_direct_gap_eV": 2.01, "density_g_per_cm3": 5.64, "volume_Å3_per_atom": 14.48, "magnetic_order": "ferromagnetic", "kind_of_order_is_decided_in_this_method": false, "net_moment_μB_per_formula_unit": 4.0, "band_gap_with_spin_orbit_eV": 1.88, "dimensions_of_bonding": 3, "is_polar": true, "nearest_neighbours_Å": {"Ge–O": 1.74, "Pu–O": 2.23, "Ca–O": 2.32}, "neighbours": {"Ca": "6 O (4 at 2.32 and 2 at 2.58 Å)", "Pu": "6 O (2 at 2.23, 2 at 2.24 and 2 at 2.25 Å) [PuO₆ octahedron, angles 78 to 111°]", "Ge": "4 O (1 at 1.74, 1 at 1.75 and 2 at 1.76 Å) [GeO₄ tetrahedron, angles 100 to 114°]", "O1": "2 Ge at 1.76 Å (151° apart)", "O2, O3 and O4": "1 Ge at 1.74 to 1.76 Å, 1 Pu at 2.23 to 2.25 Å and 1 Ca at 2.32 to 2.58 Å"}, "shortest_distances_of_other_pairs_Å": {"Ge–Ge": 3.41, "Ca–Ge": 3.56, "Pu–Ge": 3.56, "Ca–Pu": 3.59}, "lowest_mixture_of_other_formulas": [{"formula": "CaGe2O5", "space_group": "Pbam", "share_of_atoms": 0.727, "formation_energy_eV_per_atom": -2.377, "structure_is_from": "the Materials Project"}, {"formula": "PuO2", "space_group": "Fm-3m", "share_of_atoms": 0.273, "formation_energy_eV_per_atom": -3.613, "structure_is_from": "the Materials Project"}], "energy_above_that_mixture_meV_per_atom": 60}, "notes_on_the_results": {"notes": ["The lowest orders that were compared lie within 1 meV per magnetic atom of each other, so in this method the crystal would order only below about 10 K, if at all, unless other pairs of spins couple more strongly.", "Through its 6 O, Ca shares edges with 3 Pu, and corners with 6 Ge. Through its 6 O, Pu shares edges with 3 Ca, and corners with 6 Ge. Through its 4 O, Ge shares corners with 3 Ca, 3 Pu and 1 Ge (Ge–O–Ge 151°).", "The CaGe₂O₅ in the mixture lies 2 meV per atom below a measured form, which is in space group P-1 (COD 8103645).", "The magnetic order is undecided, since the lowest states are too close to rank with confidence.", "The gap depends on the order: in r²SCAN+U and on the same k-points, another state, with opposed spins and no net moment, has a gap that is 0.11 eV wider.", "An order of the f orbitals strains the crystal by up to 0.5% and shifts atoms by up to 0.06 Å, which is averaged out in the structure that is given.", "Occupations of the f shells' natural orbitals, out of 1 for each spin, with U = 1 eV on Pu: Pu, majority 0.99 × 4, 0.15, 0.14, 0.08 and minority 0.11 × 2, 0.09, 0.04 × 3, 0.01. These 5f orbitals are found without spin–orbit coupling, which would mix them, so the real states are combinations of them.", "The electrons with a U may settle in several states, and this is the lowest that a search found in this cell. The orbitals with a U have less symmetry than the starting structure, and the atoms were free to follow.", "The band gap is indirect, from Γ to a point near k = (0.22, 0.42, −0.44). Both edges of the gap belong to the majority spin. The least direct gap within one spin lies at the zone-boundary point k = (0.5, 0.5, −0.5). Here k is in the reciprocal axes of the conventional cell."]}, "run_times": {"relaxation_and_ground_state": ["The learned potential PET-OMat, first guess at the structure, which DFT may not use (11 atoms): 8 s on 4 vCPUs (AMD EPYC).", "r²SCAN+U single point, 11 runs (11 atoms, spin-polarised): from 39 s (36 k-points, light settings) to 3.2 min (60 k-points) on 4 vCPUs (Intel Xeon), summing to 16 min.", "r²SCAN+U single point, 9 runs (spin-polarised): from 16 s (22 atoms, 36 k-points, light settings) to 4.4 min (22 atoms, 144 k-points) on 16 vCPUs (Intel Xeon), summing to 7.8 min.", "r²SCAN+U search for the lowest filling of the orbitals, 3 runs (11 atoms, spin-polarised, light settings): from 46 s (18 k-points) to 2.6 min (16 k-points) on 4 vCPUs (Intel Xeon), summing to 5.0 min.", "r²SCAN+U relaxation, 5 runs (11 atoms, spin-polarised): from 2.3 min (60 k-points, 6 steps) to 4.4 min (288 k-points, 2 steps) on 16 vCPUs (Intel Xeon), summing to 19 min.", "r²SCAN+U single point with band energies, 2 runs (11 atoms, 288 k-points, spin-polarised): 61 s (bands at 215 k-points) and 96 s (bands at 52 k-points) on 16 vCPUs.", "r²SCAN+U single point with band energies (11 atoms, 48 k-points, bands at 18 k-points, spin-polarised): 1.9 min on 4 vCPUs (Intel Xeon).", "r²SCAN+U+SOC single point with band energies (11 atoms, 48 k-points, bands at 18 k-points): 4.8 min on 16 vCPUs (Intel Xeon).", "Together these used 11 vCPU-hours."]}}